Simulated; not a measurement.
{"formula": "K2MoO2(P2O7)", "space_group": "C2/c", "property": "lattice thermal conductivity", "of": {"temperature_K": 600}, "method": {"name": "the phonons' Boltzmann equation with three-phonon, four-phonon and isotope scattering, and wave-like tunnelling between branches, on forces from r²SCAN", "program": "The DFT code, phono3py 4.13 and FourPhonon 1.3, with our own scripts for the force constants", "known_error": "In our tests near 300 K, some in PBEsol, crystals that were too anharmonic for this method or had imaginary modes came out at 0.3 to 4 times the measured value."}, "notes": ["An element's sites are numbered in the order in which the structure lists them.", "Wavevectors q are in the reciprocal axes of the conventional cell.", "The remaining notes are on the crystal's structure and ground state.", "In a wide-gap oxide of Ti, V, Nb, Ta, Mo or W, the gap in r²SCAN is typically 0 to 15% below the measured edge of absorption, by our tests."], "caution": "Some of these results are doubtful; see the notes after them.", "structure": {"cell": {"a": 13.75, "b": 8.017, "c": 15.513, "beta": 98.81}, "sites": [["K", "8f", 0.1431, 0.0838, 0.4755], ["K", "8f", 0.1458, 0.1634, 0.7381], ["Mo", "8f", 0.1155, 0.3546, 0.136], ["P", "8f", 0.0375, 0.3018, 0.9237], ["P", "8f", 0.1289, 0.4182, 0.3448], ["O", "8f", 0.0267, 0.1493, 0.8681], ["O", "8f", 0.0369, 0.3201, 0.3552], ["O", "8f", 0.0533, 0.4113, 0.5824], ["O", "8f", 0.0723, 0.2496, 0.0198], ["O", "8f", 0.1227, 0.4823, 0.2493], ["O", "8f", 0.1276, 0.4109, 0.8994], ["O", "8f", 0.148, 0.1719, 0.1884], ["O", "8f", 0.2229, 0.3327, 0.379], ["O", "8f", 0.2251, 0.4271, 0.1121]], "relaxed_in": "r²SCAN", "starting_structure": "a measured one from the Crystallography Open Database"}, "values": {"conductivity_W_per_m_K": null}, "ground_state": {"method": "r²SCAN", "program": "dft", "energy_above_hull_meV_per_atom": 0, "magnetic_order": "none"}, "notes_on_the_results": {"notes": ["The conductivity isn't settled, since at 600 K the calculated widths of its phonons are on average 9.8% of their frequencies, and we trust this perturbation theory only up to 8%. Without four-phonon scattering, whose calculated rates are unsure once they are so high, the mean width would be 5.5%. The fitted force constants give no imaginary phonon.", "The solution itself came to 0.72 W/(m K), as a mean over directions. That and the figures below may be far off, and count as no values. In our tests, crystals that were too anharmonic mostly came out at 0.4 to 0.9 times their measured conductivities, but CuI at 4 times. The force constants were fitted to the forces in 70 randomly displaced supercells, with Born charges found by perturbation theory with r²SCAN.", "By direction, the solution came to 0.61 W/(m K) along a, 0.54 along b and 1.01 along c.", "The heat capacity is 2.41 MJ/(m³ K). In displacements as large as classical thermal motion's, the cubic forces are 20% of the harmonic ones. The strongest bonds set that figure, which says little of a loosely held atom. Over all the modes, most of which carry little heat, the phonons' widths are on average 9.8% of their frequencies, and would be 5.5% without four-phonon scattering. Four-phonon collisions make 31% of the scattering of those that carry the heat.", "Half of the heat is carried by phonons below 41 cm⁻¹, and nine tenths below 479, in a spectrum that reaches 1242 and whose widest gap runs from 742 to 888. Half is carried by free paths of over 3.4 nm, in modes that hold 0.53% of the heat capacity. Half is carried by phonons that are faster than 1.9 km/s, and half by those that live longer than 1.6 ps. These medians follow whichever modes still carry the heat, so more scattering can raise them.", "By frequency, in steps of 100 cm⁻¹ from zero, the shares of the heat are 78, 5, 4, 3, 1, 2, 0, 0, 0 and 3%, with 4% above 1000. By branch, counted from the lowest at each wavevector, the first 6 carry 16, 22, 16, 8, 8 and 1%, and the other 162 together 29%.", "These are the 8 modes with the largest shares of the heat on this mesh of 90 wavevectors, each with its number of equivalent wavevectors, its frequency, speed and lifetime, and their joint share: branch 5 at q = (0, 1/5, 1/3), ×4, 44 cm⁻¹, 4.0 km/s, 1.7 ps, 4.8%; branch 2 at q = (1/3, 0, 0), ×2, 18 cm⁻¹, 2.0 km/s, 9.7 ps, 4.0%; branch 3 at q = (1/3, 0, 0), ×2, 32 cm⁻¹, 3.3 km/s, 3.4 ps, 3.8%; branch 2 at q = (0, 1/5, 0), ×2, 18 cm⁻¹, 2.2 km/s, 7.2 ps, 3.6%; branch 1 at q = (0, 0, 1/3), ×2, 13 cm⁻¹, 1.9 km/s, 9.1 ps, 3.0%; branch 3 at q = (0, 1/5, 0), ×2, 30 cm⁻¹, 3.3 km/s, 2.5 ps, 2.8%; branch 3 at q = (1/3, 1/5, 0), ×4, 41 cm⁻¹, 2.9 km/s, 1.7 ps, 2.4%; branch 2 at q = (0, 1/5, 1/3), ×4, 29 cm⁻¹, 2.2 km/s, 2.5 ps, 2.0%. The modes nearest Γ also stand for the longer waves that the mesh misses, so their shares, and those of the lowest frequencies, depend on the mesh. The four-phonon rates are sampled at random, so the lifetime and share of a mode that is scattered mostly that way can be far off.", "It would be 19% higher without four-phonon scattering, the same with one isotope of each element, and the same by relaxation times, which treat every collision as resisting the flow. Tunnelling between modes gives 72% of it, or 0.52 W/(m K), which is left out of the shares of the heat above. Our own correction for the longest sound waves, which phono3py's mesh samples poorly, gives 5% of the conductivity. In grains of 100 nm, whose walls scatter every phonon, it is 0.71 W/(m K), or 99% as much. That includes 0.52 W/(m K) of tunnelling, which was calculated again with the walls' scattering added to the modes' widths. Of the heat in those grains, tunnelling aside, half is carried below 41 cm⁻¹ and nine tenths below 499, and the lowest three branches carry 52%. With tunnelling, the conductivity within such a grain is 0.60 W/(m K) along a, 0.53 along b and 1.00 along c. Tunnelling isn't calculated again for the mean values without four-phonon scattering and with one isotope of each element, but is held at 0.52 W/(m K).", "By the fitted force constants, the lowest optical mode at Γ is 40 cm⁻¹, moving the atoms mostly along b, with 39% of its kinetic energy on O, 30% on K (19% on K2 and 11% on K1), 17% on Mo and 14% on P; and the lowest mode of the waves that double the cell, at q = (0, 0, 1/2), is 20 cm⁻¹, moving the atoms mostly along b, with 40% of its kinetic energy on O, 22% on Mo, 21% on K (11% on K1 and 10% on K2) and 17% on P. Under 40 cm⁻¹ the fit can be off by tens of cm⁻¹, and can hide a weak instability. A mode can be low because its atoms are heavy, so these shares needn't show which atom is held most loosely.", "At 600 K its phonons are strongly damped. Heat then also shifts their frequencies, which is left out, and can change the value by a third or more.", "A separate calculation of its harmonic spectrum, by frozen waves, found no imaginary mode at its own wavevectors."]}, "run_times": {"this_property": ["Drawing of randomly displaced supercells: 11 s on 4 vCPUs (AMD EPYC).", "r²SCAN single point, 74 runs: from 8 s (168 atoms, 1 k-point) to 1.8 min (280 atoms, 2 k-points) on 16 vCPUs, summing to 37 min.", "r²SCAN DFPT permittivity and Born charges with their ground state (56 atoms, 15 k-points, further k-points of its own for the field's response): 28 s on 16 vCPUs (AMD EPYC).", "phono3py and FourPhonon, phonon Boltzmann transport with three-phonon scattering and randomly sampled four-phonon processes, after a fit of force constants to given forces (56 atoms, 90 three-phonon q-points): 30 min on 32 vCPUs (AMD EPYC).", "Together these used 26 vCPU-hours."]}}